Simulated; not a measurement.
{"formula": "BaAl2O4", "space_group": "P6_322", "property": "phonon spectrum", "method": {"name": "harmonic phonons by finite displacements in r²SCAN", "program": "Our DFT code for the forces and phonopy 4.13 for the interpolation, with our own scripts for the force constants and sums", "known_error": "In our tests of r²SCAN, 11 of 136 crystals with a measured structure had an imaginary mode, and in 7 crystals whose lowest mode was at 20i to 73i cm⁻¹, VASP's lay within 9 cm⁻¹ of it."}, "notes": ["The force constants are from frozen waves at 8 distinct wavevectors, on a superlattice that is at least 17 Å across.", "The LO–TO splitting is from Born charges and ε∞ found by perturbation theory in our DFT code with r²SCAN.", "The optical frequencies at Γ are without the shift of the longitudinal modes.", "The zone's boundary is listed only where a wave doubles the cell.", "The dispersion's lines are in the reciprocal axes of the conventional cell, and run from Γ up to the wave that doubles the primitive cell. A point with * is interpolated, which is least sure for the lowest branches, and can make a real mode imaginary. At ζ = 0 the longitudinal modes have their shift for that direction.", "A negative frequency is an imaginary one.", "The remaining notes are on the crystal's structure and ground state.", "The gap in r²SCAN is typically 20 to 30% too narrow, by our tests."], "caution": "Some of these results are doubtful; see the notes after them.", "values": {"has_imaginary_modes": true, "most_imaginary_frequency_cm-1": -62, "most_imaginary_at": "M", "highest_frequency_cm-1": 980, "optical_frequencies_at_gamma_cm-1": [62, 62, 76, 76, 80, 80, 107, 129, 129, 132, 221, 221, 278, 278, 302, 320, 354, 354, 402, 413, 416, 416, 429, 429, 451, 565, 577, 639, 639, 643, 643, 807, 842, 842, 842, 842, 860, 922, 970], "highest_longitudinal_frequency_at_gamma_cm-1": 980, "frequencies_at_zone_boundary_cm-1": {"M": [-62, 71, 74, 76, 85, 91, 93, 103, 132, 147, 167, 185, 197, 213, 249, 255, 270, 275, 297, 330, 362, 363, 373, 381, 399, 407, 451, 512, 523, 600, 614, 644, 675, 705, 837, 838, 839, 847, 886, 890, 939, 954], "A": [-47, -47, 48, 48, 66, 66, 110, 110, 113, 113, 139, 139, 185, 185, 209, 209, 325, 325, 327, 327, 385, 385, 416, 416, 430, 430, 466, 466, 568, 568, 641, 641, 641, 641, 842, 842, 842, 842, 850, 850, 975, 975], "L": [43, 43, 75, 75, 86, 86, 94, 94, 134, 134, 158, 158, 221, 221, 247, 247, 292, 292, 323, 323, 331, 331, 368, 368, 423, 423, 471, 471, 567, 567, 633, 633, 688, 688, 838, 838, 844, 844, 884, 884, 950, 950]}, "dispersion_cm-1": {"(ζ, 0, 0)": {"ζ = 0": [0, 0, 0, 62, 77, 77, 80, 80, 81, 107, 129, 132, 169, 221, 221, 278, 278, 302, 320, 354, 359, 402, 413, 416, 429, 429, 446, 451, 565, 577, 639, 643, 643, 674, 807, 842, 842, 842, 860, 922, 926, 970], "ζ = 1/4*": [-31, 54, 61, 78, 78, 82, 108, 109, 114, 119, 133, 152, 176, 212, 228, 244, 283, 315, 334, 341, 347, 374, 389, 393, 413, 415, 450, 491, 542, 587, 626, 648, 661, 691, 821, 840, 841, 846, 865, 914, 928, 966], "ζ = 1/2": [-62, 71, 74, 76, 85, 91, 93, 103, 132, 147, 167, 185, 197, 213, 249, 255, 270, 275, 297, 330, 362, 363, 373, 381, 399, 407, 451, 512, 523, 600, 614, 644, 675, 705, 837, 838, 839, 847, 886, 890, 939, 954]}, "(ζ, ζ, 0)": {"ζ = 0": [0, 0, 0, 62, 77, 77, 80, 80, 81, 107, 129, 132, 169, 221, 221, 278, 278, 302, 320, 354, 359, 402, 413, 416, 429, 429, 446, 451, 565, 577, 639, 643, 643, 674, 807, 842, 842, 842, 860, 922, 926, 970], "ζ = 1/3": [-58, 70, 76, 76, 90, 90, 96, 105, 105, 171, 171, 194, 204, 227, 227, 235, 253, 253, 304, 348, 364, 364, 371, 388, 388, 403, 482, 482, 561, 561, 615, 615, 692, 730, 837, 838, 843, 843, 884, 884, 947, 947], "ζ = 1/2": [-62, 71, 74, 76, 85, 91, 93, 103, 132, 147, 167, 185, 197, 213, 249, 255, 270, 275, 297, 330, 362, 363, 373, 381, 399, 407, 451, 512, 523, 600, 614, 644, 675, 705, 837, 838, 839, 847, 886, 890, 939, 954]}, "(0, 0, ζ)": {"ζ = 0": [0, 0, 0, 62, 62, 77, 77, 80, 80, 129, 129, 132, 168, 221, 221, 278, 278, 302, 320, 354, 354, 413, 416, 416, 429, 429, 451, 472, 565, 577, 639, 639, 643, 643, 839, 842, 842, 842, 842, 860, 970, 980], "ζ = 1/4*": [-51, 26, 34, 42, 66, 66, 83, 99, 114, 128, 131, 139, 172, 177, 226, 259, 287, 304, 344, 349, 354, 405, 411, 423, 424, 432, 456, 471, 565, 574, 639, 640, 642, 643, 842, 842, 842, 842, 842, 857, 972, 979], "ζ = 1/3*": [-56, 18, 34, 45, 60, 80, 84, 105, 116, 124, 132, 154, 158, 184, 214, 242, 300, 312, 339, 343, 365, 400, 412, 421, 426, 432, 460, 470, 566, 572, 640, 640, 642, 642, 842, 842, 842, 842, 844, 855, 973, 978], "ζ = 1/2": [-47, -47, 48, 48, 66, 66, 110, 110, 113, 113, 139, 139, 185, 185, 209, 209, 325, 325, 327, 327, 385, 385, 416, 416, 430, 430, 466, 466, 568, 568, 641, 641, 641, 641, 842, 842, 842, 842, 850, 850, 975, 975]}}, "density_of_states": {"bin_width_cm-1": 50, "percent_of_modes": [1, 14, 7, 7, 5, 5, 8, 8, 5, 4, 2, 3, 5, 3, 1, 0, 10, 4, 2, 3], "percent_imaginary": 1.7}, "mean_frequency_cm-1": null, "zero_point_energy_meV_per_atom": null, "vibrational_entropy_J_per_K_mol_atoms": null, "isochoric_heat_capacity_J_per_K_mol_atoms": null}, "structure": {"cell": {"a": 5.204, "c": 8.895}, "sites": [["Ba", "2b", 0, 0, 0.25], ["Al", "4f", "1/3", "2/3", 0.0541], ["O", "2c", "1/3", "2/3", 0.25], ["O", "6g", 0.6464, 0, 0]], "relaxed_in": "r²SCAN", "starting_structure": "a calculated one from the Materials Project"}, "ground_state": {"method": "r²SCAN", "program": "our DFT code", "energy_above_hull_meV_per_atom": 0, "magnetic_order": "none"}, "notes_on_the_results": {"notes": ["There are imaginary modes at 4 of the 8 wavevectors that were calculated. The lowest calculated mode is 62i cm⁻¹ at M. It has 92% of its kinetic energy on O. O moves furthest. So the crystal would distort at 0 K, unless zero-point motion prevents it. Heat can make such a structure stable, which harmonic phonons can't show.", "The sums over the modes don't count as values, since they need every mode to be real. With every imaginary mode, which is 1.7% of all, taken as a real one of the same size, the sums over the zone give a mean frequency of 412 cm⁻¹, a zero-point energy of 76.7 meV per atom, and at 298 K an entropy of 20.7 and a heat capacity of 17.6 J/(K·mol of atoms). The lowest gap in the spectrum runs from 432 to 446 cm⁻¹.", "The remaining notes are on the crystal's structure and ground state.", "The crystal's relaxation began in space group C2 with 14 atoms in the primitive cell, and ended within 0.03 Å of the higher symmetry of space group P6_322."]}, "run_times": {"this_property": ["Our DFT code, r²SCAN single point (14 atoms, 144 k-points): 16 s on 4 vCPUs (AMD EPYC).", "Our DFT code, r²SCAN single point, 14 runs: from 9 s (14 atoms, 144 k-points) to 21 s (28 atoms, 72 k-points) on 16 vCPUs, summing to 3.2 min.", "Our DFT code, r²SCAN single point, 57 runs: from 12 s (28 atoms, 72 k-points) to 87 s (84 atoms, 24 k-points) on 16 vCPUs, summing to 38 min.", "Our DFT code, r²SCAN DFPT permittivity and Born charges with their ground state (14 atoms, 50 k-points, further k-points of its own for the field's response): 9 s on 16 vCPUs (AMD EPYC).", "phonopy, phonon spectrum and thermal properties from given force constants (14 atoms): 8 s on 4 vCPUs (Intel Xeon).", "phonopy, phonon density of states from given force constants (14 atoms): 5 s on 4 vCPUs (Intel Xeon).", "phonopy, phonon dispersion from given force constants (14 atoms): 1 s on 4 vCPUs (Intel Xeon).", "Together these used 11 vCPU-hours."]}}